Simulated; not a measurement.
{"formula": "Sc2O3", "space_group": "Ia-3", "property": "point defect", "of": {"defect": "N on O's site"}, "method": {"name": "r²SCAN supercell at one k-point, searched from several starting structures in PBEsol, relaxed in VASP, given its energies by single points in our DFT code, corrected for its size, and set against HSE06's band edges, with VASP's changes of energy in a larger supercell of 160 atoms", "program": "VASP 6.6.1 for the supercells' structures, with our DFT code for their energies, our DFT code for the band edges and the permittivity, and pydefect 0.10.1 for the correction", "known_error": "Twenty-four acceptors' levels were 0.26 eV from measured ones on average, and mostly too deep; formation energies were 0.5 eV off for Schottky and Frenkel pairs, nearly all in halides, and a like calculation of neutral oxygen vacancies was 0.8 eV off; those tests had no larger supercell, with which 21 acceptors' error fell from 0.22 to 0.16 eV. All those tests but the oxygen vacancies' had VASP's energies for the supercells, and not our DFT code's. The cells weren't relaxed again in our DFT code, which would usually change the energies only slightly. A capture's relaxation and emission peak are more sensitive to that."}, "notes": ["The remaining notes are on the crystal's structure and ground state.", "The gap in r²SCAN is typically 20 to 30% too narrow, by our tests."], "caution": "Some of these results are doubtful; see the notes after them.", "values": {"host_band_gap_eV": 5.7, "stable_charges": [3, 2, 0, -1], "further_charges_may_be_stable": true, "transition_levels": [{"charges": "+3/+2", "above_valence_band_eV": 1.1, "below_conduction_band_eV": 4.6}, {"charges": "+2/0", "above_valence_band_eV": 1.7, "below_conduction_band_eV": 4.0}, {"charges": "0/-1", "above_valence_band_eV": 2.14, "below_conduction_band_eV": 3.55}], "formation_energy_with_fermi_level_at_valence_band_top_eV": {"+3": -2.01, "+2": -0.91, "+1": 0.83, "0": 2.48, "-1": 4.62}, "formation_energy_with_fermi_level_in_mid_gap_eV": 1.77, "growth_for_these_energies": {"favours_the_defect": "most", "chemical_potentials_from_elements_at_0_K_eV": {"N": -1.03, "O": -4.21}, "in_equilibrium_with": ["N₂ gas at 1000 K and 1 bar", "solid ScN from the Materials Project"]}, "unpaired_electrons": {"+3": 2, "+2": 1, "0": 1, "-1": 0}, "capture_of_a_carrier": {"charge_before": 0, "captures": "electron", "zero_phonon_line_eV": 3.55, "relaxation_energy_eV": 1.13, "mean_phonon_energy_meV": 62, "huang_rhys_factor": null, "classical_barrier_to_nonradiative_capture_eV": null, "emission_peak_if_radiative_eV": 2.43, "emission_width_at_300_K_eV": 0.68}}, "structure": {"cell": {"a": 9.836}, "sites": [["Sc", "8a", 0, 0, 0], ["Sc", "24d", 0.2859, 0, 0.25], ["O", "48e", 0.0955, 0.1415, 0.6312]], "relaxed_in": "r²SCAN", "starting_structure": "a measured one from the Crystallography Open Database"}, "ground_state": {"method": "r²SCAN", "program": "our DFT code", "energy_above_hull_meV_per_atom": 0, "magnetic_order": "none"}, "notes_on_the_results": {"notes": ["Charges from +3 to −1 were calculated, in a supercell of 80 atoms whose images lie 9.8 Å apart. There, at one mean-value k-point, away from Γ, VASP relaxed 36 defect structures with PBEsol, and then, with r²SCAN, the best at each charge that the defect held. A relaxation stops, often at its first step in the second functional, once it is predicted to gain under 4 meV more in the first or 8 meV in the second, and that gain is counted. One that runs out of steps may have up to 50 meV left. The size correction (after Kumagai and Oba) uses a static permittivity of 15.6.", "Aligned by the mean electrostatic potential, HSE06's valence-band top lies 0.68 eV below r²SCAN's, and its conduction-band bottom 0.57 eV above r²SCAN's, whose gap is 4.45 eV with the supercell's settings. Unless it is said below, a deep level stays put while those edges move, so its depth changes by that edge's shift.", "The formation energies and levels are from single points in our DFT code with r²SCAN, at the same k-point, on the structures that VASP relaxed: the perfect cell's and the defect's at charges of +3, +2, +1, 0 and −1. The elements' energies are our DFT code's too, as the chemical potentials are. The structures, the spins, the orbitals that decide which states count, the changes in the larger supercell and the relaxation that follows a capture are VASP's. So are r²SCAN's own gap and band edges above.", "With r²SCAN, VASP also relaxed the states that are stable or nearly so in a larger supercell, of 160 atoms whose images lie 13.9 Å apart, and corrected them likewise. That changed their energies by +0.16 eV at +3, +0.03 eV at +2, −0.01 eV at +1, 0.00 eV at 0 and +0.02 eV at −1. The results include those changes, while the structures, the relaxation that follows a capture and any other state's energy are the first cell's. Counting from the valence-band top, the first cell alone gave (+3/+2) at 1.23 eV; (+2/0) at 1.71 eV; (0/−1) at 2.12 eV. A still larger cell might move (+3/+2) by up to as much again, either way.", "The level (+2/0) takes more than one electron at once, but there the charge +1 lies 0.05 eV higher, so near that a negative U isn't shown.", "At a charge of −1, it has 4 Sc at 2.04 to 2.11 Å, where O had 4 Sc at 2.08 to 2.16 Å. At a charge of 0, with one unpaired electron and 67% of the atoms' spin on one N, it has 4 Sc at 2.11 to 2.30 Å, where O had 4 Sc at 2.08 to 2.16 Å. At a charge of +2, with one unpaired electron and 86% of the atoms' spin on one N and one O, it has 1 O at 1.37 Å and 1 Sc at 2.11 Å, where O had 4 Sc at 2.08 to 2.16 Å (of which 3 Sc are now 2.36 to 2.98 Å away), and lies 0.7 Å off the site, and one O atom has moved 0.8 Å towards the defect's site. At a charge of +3, with two unpaired electrons and 86% of the atoms' spin on one N and one O, it has 1 O at 1.28 Å and 1 Sc at 2.27 Å, where O had 4 Sc at 2.08 to 2.16 Å (of which 3 Sc are now 2.47 to 3.20 Å away), and lies 0.9 Å off the site, and one O atom has moved 0.8 Å towards the defect's site.", "At a charge of 0 the defect can capture an electron from the conduction-band bottom, which frees 3.55 eV. The atoms then move, by 1.6 amu^½ Å in mass-weighted distance, and give 1.13 eV to phonons, so the emission peaks at 2.43 eV. Of that relaxation, 0.34 eV is the correction for the cell's size, mostly for the ions' polarisation beyond it. The motion and its forces are only those within the cell. By the forces that set off that motion, the phonons' mean energy is 62 meV. That makes the band 0.62 eV wide at half its height in the cold, and 0.68 eV at 300 K. The classical barrier to capture and the Huang–Rhys factor are too sensitive to the small forces that were left on the initial structure to be given. Any error in HSE06's gap passes into these energies. Stiff modes rule the phonons' mean energy, so a Huang–Rhys factor made from it would be a lower bound. In our tests in GaN, this method's emission peaks were 0.15 to 0.9 eV too low.", "N₂ and O₂ are taken as no richer than at 1000 K and 1 bar, and all else is at 0 K. With the Fermi level less than 0.67 eV above the valence-band top, or less than 1.07 eV below the conduction-band bottom, its energy is below zero, so it would form until it had pushed the Fermi level back.", "No charge more positive than +3 was calculated, though it may reach one, so a level may be missing, and the formation energy too high. Each charge's spin was chosen in PBEsol, at a k-point that splits degenerate levels, so a higher one may be the true one. Only the nearest neighbours are listed, so longer bonds may be left out. HSE06 often makes so wide a gap too narrow, by a few tenths of an eV or, in the widest, by over 2 eV, so levels may lie further from one edge or both than is given, and one just inside the true gap may be missed. The edges' error also passes into the formation energies of charged states, and of those with a shallow or localised carrier.", "The remaining notes are on the crystal's structure and ground state.", "Only estimates put some other structures of this formula higher, so one may still be lower. They rest partly on a stored DFT result in ABINIT's r²SCAN, shifted by a fit to the scale of our DFT code's r²SCAN, and partly on a structure that a learned potential relaxed, and DFT didn't."]}, "run_times": {"this_property": ["Our DFT code, r²SCAN single point, 7 runs: from 9 s (40 atoms, 3×3×3 k-mesh) to 1.9 min (80 atoms, 1 k-point, spin-polarised) on 4 vCPUs, summing to 8.0 min.", "Our DFT code, HSE06 single point with band energies (40 atoms, 3×3×3 k-mesh, bands at 3 k-points): 2.1 min on 16 vCPUs (AMD EPYC).", "Our DFT code, r²SCAN single point with band energies (40 atoms, 4×4×4 k-mesh, bands at 4 k-points): 6 s on 16 vCPUs (AMD EPYC).", "Our DFT code, r²SCAN DFPT Γ-point phonons, permittivity and Born charges with their ground state (40 atoms, 3×3×3 k-mesh, further k-points of its own for the field's response): 77 s on 16 vCPUs (AMD EPYC).", "pydefect, finite-size charge corrections, 43 runs: 2 to 3 s each on 4 vCPUs, summing to 1.8 min.", "Its runs, timed or not, include those on the perfect crystal, and any on an element, but not those behind its hull of competing phases."]}}